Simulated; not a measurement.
{"formula": "YScCu2As4", "space_group": "P4mm", "property": "surface energy and work function", "of": {"face": "(1 0 2)", "terminations": ["half a plane of As, with Cu at 1.40 Å beneath it as cut", "half a plane of As, with ScCu at 0.13 Å beneath it as cut"]}, "method": {"name": "r²SCAN on a slab", "program": "dft", "known_error": "In our r²SCAN tests, work functions were 0.2 eV too low on average and up to 0.7 (37 faces of 16 crystals), and five elements' mean surface energies within 21% of measurement; compounds' are untested."}, "notes": ["The surface stress is rough: in our test on one face of a metal, it went from 0.8 to 1.9 N/m with the mesh and the thickness.", "The cut leaves half of one plane on each side, and a face that ends in a whole plane can have very different values.", "The slab's two sides differ, so its energy and stress are their means, and any pair of numbers is in the order of the terminations.", "The slab is bare and stoichiometric. A learned potential (PET-OMat) chose its cut and starting positions, from which r²SCAN relaxed it, with its middle held. A reconstruction may have been missed, and no other thickness was tried."], "structure": {"cell": {"a": 3.828, "c": 9.723}, "sites": [["Y", "1a", 0, 0, 0], ["Sc", "1b", 0.5, 0.5, 0.4658], ["Cu", "2c", 0.5, 0, 0.7248], ["As", "1a", 0, 0, 0.5629], ["As", "1b", 0.5, 0.5, 0.8882], ["As", "2c", 0.5, 0, 0.2419]], "relaxed_in": "r²SCAN", "starting_structure": "a calculated one from the Open Quantum Materials Database", "slab": {"atoms": 64, "thickness_A": 12.0, "surface_cell": {"a": 7.66, "b": 12.38, "gamma": 90.0}}}, "values": {"mean_surface_energy_J_per_m2": 0.95, "work_function_eV": [4.23, 4.2], "mean_tensile_surface_stress_averaged_over_directions_N_per_m": 0.7, "outer_atoms_move_out_from_slab_middle_A": [{"As": -0.2}, {"As": 0.11}]}, "ground_state": {"method": "r²SCAN", "program": "dft", "energy_above_hull_meV_per_atom": 14, "magnetic_order": "none"}, "notes_on_the_results": {"notes": ["The cut breaks 8.4 Y–As (2.92 to 3.03 Å), 6.3 Sc–As (2.87 to 2.90 Å), 6.3 Sc–Cu (3.16 Å), 6.3 Y–Cu (3.29 Å), 4.2 As–As (2.71 Å), 4.2 Cu–As (2.48 to 2.49 Å) and 4.2 Cu–Cu (2.71 Å) bonds per nm², for the two new faces together.", "Another cut of this face gives 0.9 J/m², as the mean of its two sides."]}, "run_times": {"this_property": ["The learned potential PET-OMat, first guess at the structure, which DFT may not use (8 atoms): 6 s on 4 vCPUs (AMD EPYC).", "The learned potential PET-OMat, screening and relaxations of candidate slabs, 3 runs (at most 112 atoms): from 21 s (1 face) to 2.4 min (12 faces) on 16 vCPUs, summing to 3.4 min.", "r²SCAN relaxation in a fixed cell, 5 runs (cell with vacuum): from 35 s (16 atoms, 100 k-points, 4 steps) to 4.7 min (64 atoms, 15 k-points, 6 steps) on 16 vCPUs (Intel Xeon), summing to 13 min.", "r²SCAN single point, 7 runs: from 36 s (16 atoms, 225 k-points, cell with vacuum) to 3.0 min (32 atoms, 120 k-points, cell with vacuum) on 16 vCPUs, summing to 9.2 min.", "r²SCAN single point, 3 runs (8 atoms): from 62 s (1,575 k-points) to 3.1 min (1,650 k-points) on 4 vCPUs (Intel Xeon), summing to 6.0 min.", "Together these used 7.2 vCPU-hours.", "These runs were for 5 cuts of its faces together."]}}